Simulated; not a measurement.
{"formula": "Hg2PCl2", "space_group": "C2/m", "property": "large polarons", "method": {"name": "r²SCAN+rVV10, by Fröhlich's model and Feynman's solution of it, from the band masses, the Born charges and the vibrations at Γ, with the response to a field in r²SCAN", "program": "dft", "known_error": "In our tests on six simple semiconductors and halides, the electrons' coupling lay within 20% of the value that follows from measurements in five (listed by Devreese, arXiv:cond-mat/0004497) and was half of it in CuCl (whose measured phonon we took from memory), and holes, edges of d or f bands and compounds of Pb, Bi or Po weren't tested."}, "notes": ["Spin–orbit coupling is left out. Where an edge is made of the levels of Hg, other than s levels, it can change that carrier's mass severalfold, and the other values change with the mass.", "Masses are in electron masses, at the polar phonons' energy from each band edge, and α is the Fröhlich coupling. The model leaves out short-range forces, which can trap a carrier whatever its α.", "Here k is in the reciprocal vectors of the cell that is given.", "The remaining notes are on the crystal's structure and ground state.", "The gap in r²SCAN+rVV10 is typically 20 to 30% too narrow, by our tests."], "structure": {"cell": {"a": 8.66, "b": 7.97, "c": 7.685, "beta": 117.33}, "sites": [["Hg", "4e", 0.25, 0.25, 0], ["Hg", "4i", 0.2164, 0, 0.4281], ["P", "4i", 0.141, 0, 0.0858], ["Cl", "4h", 0, 0.2243, 0.5], ["Cl", "4i", 0.3946, 0, 0.7807]], "relaxed_in": "r²SCAN+rVV10", "starting_structure": "a calculated one from the Materials Project"}, "values": {"electron_frohlich_coupling": 2.04, "electron_polaron_binding_meV": 32, "electron_polaron_mass_m_e": 0.5, "hole_frohlich_coupling": 3.68, "hole_polaron_binding_meV": 58, "hole_polaron_mass_m_e": 2.8, "mean_longitudinal_polar_phonon_meV": 15}, "ground_state": {"method": "r²SCAN+rVV10", "program": "dft", "energy_above_hull_meV_per_atom": 0, "magnetic_order": "none"}, "notes_on_the_results": {"notes": ["ε∞ is 6.32 and ε₀ is 22.8, and 1/ε∞ − 1/ε₀, as a mean over directions, is 0.114. The longitudinal polar modes that screen most lie between 8 and 22 meV.", "Electrons, at a point near k = (0.37, 0.02, −0.03): the conductivity mass is 0.34, and α uses ⟨√m⟩² = 0.34. Summed over the polar modes, α is 2.04, and with a mean phonon of 15 meV the length √(ħ/2mω) is 27.2 Å. The polaron is bound by 31.8 meV, and its mass is 0.50.", "Holes, at a point near k = (0.96, 0, −0.65): the conductivity mass is 1.0, and α uses ⟨√m⟩² = 1.1. Summed over the polar modes, α is 3.68, and with a mean phonon of 15 meV the length √(ħ/2mω) is 15.0 Å. The polaron is bound by 58.4 meV, and its mass is 2.8. With the band's anisotropy, the coupling is taken to add to the polaron's mass as α = 4.29 would in a round band. By direction and band, the masses run from about 0.52 to 2.4 or more, so one mass stands for them only roughly. Another valley at the zone-boundary point k = (0.5, 0.5, −0.5), 0.06 eV further from the gap, is left out."]}, "run_times": {"this_property": ["r²SCAN+rVV10 finite-difference Γ-point phonons with their ground state (10 atoms, 64 k-points): 50 s on 16 vCPUs (AMD EPYC).", "r²SCAN DFPT permittivity and Born charges with their ground state (10 atoms, 64 k-points, further k-points of its own for the field's response): 41 s on 16 vCPUs (AMD EPYC).", "r²SCAN+rVV10 single point with band energies, 2 runs (10 atoms, 45 k-points): 14 s (bands at 393 k-points) and 14 s (bands at 197 k-points) on 16 vCPUs (AMD EPYC).", "r²SCAN+rVV10 single point with band energies, 5 runs (10 atoms, 45 k-points): from 7 s (bands at 1 k-point) to 9 s (bands at 8 k-points) on 4 vCPUs (Intel Xeon), summing to 38 s.", "Together these used 34 vCPU-minutes."]}}